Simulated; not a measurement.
{"formula": "YMn3Al4O12", "space_group": "Im-3", "property": "infrared spectrum", "method": {"name": "r²SCAN+U (U = 1.7 eV on Mn), from the harmonic vibrations at Γ and the Born charges, with those charges from Berry phases, and with the electronic permittivity in HSE06", "program": "dft", "known_error": "In our tests of r²SCAN on 200 measured infrared and Raman lines of 41 crystals, half of the frequencies were within 1.6% and nine in ten within 7%, soft ones worst, but no intensity was compared with a measurement; none of those tests was on a magnet."}, "notes": ["In our tests HSE06's electronic permittivity was 5% below the measured one in MnO, and 7 to 25% below PBEsol+U's in four oxides.", "By symmetry, the optical modes are 2Ag + 2Eg + 4Tg, seen in Raman spectra alone; 11Tu, seen in infrared spectra alone; and 2Au + 2Eu, seen in neither.", "The lines are at their harmonic, transverse frequencies. Stability away from Γ wasn't calculated. Intensities are areas, averaged over directions and for a mole of the formula as it's written. A relative one has the largest as 100, and is null where symmetry forbids the line. Only the main shares of the kinetic energy are given. A line with no motion named may still stretch bonds.", "The remaining notes are on the crystal's structure and ground state.", "In our tests on oxides, the gap in r²SCAN with a U missed measured ones by 0.5 eV on average, and was about as often too wide as too narrow.", "r²SCAN+U can choose the wrong magnetic order, or give one to a crystal that really has none."], "structure": {"cell": {"a": 7.174}, "sites": [["Y", "2a", 0, 0, 0], ["Mn", "6b", 0, 0.5, 0.5], ["Al", "8c", 0.25, 0.25, 0.25], ["O", "24g", 0, 0.181, 0.3021]], "relaxed_in": "r²SCAN+U (U = 1.7 eV on Mn)", "starting_structure": "a calculated one from the Open Quantum Materials Database"}, "values": {"infrared_active_lines": 11, "strongest_line_cm-1": 563, "its_intensity_km_per_mol": 5235, "total_intensity_km_per_mol": 17629, "highest_polar_longitudinal_frequency_cm-1": 788, "lines": [{"frequency_cm-1": 120, "symmetry": "Tu", "relative_intensity": 1, "raman_active": false, "kinetic_energy": "Mn 72%, Y 16%"}, {"frequency_cm-1": 137, "symmetry": "Tu", "relative_intensity": 28, "raman_active": false, "kinetic_energy": "Y 61%, Mn 17%"}, {"frequency_cm-1": 210, "symmetry": "Tu", "relative_intensity": 0, "raman_active": false, "kinetic_energy": "Mn 69%, O 27%"}, {"frequency_cm-1": 291, "symmetry": "Tg", "relative_intensity": null, "raman_active": true, "kinetic_energy": "O 100%"}, {"frequency_cm-1": 302, "symmetry": "Tu", "relative_intensity": 27, "raman_active": false, "kinetic_energy": "O 45%, Mn 27%, Al 27%"}, {"frequency_cm-1": 324, "symmetry": "Eu", "relative_intensity": null, "raman_active": false, "kinetic_energy": "Al 85%, O 15%"}, {"frequency_cm-1": 344, "symmetry": "Eg", "relative_intensity": null, "raman_active": true, "kinetic_energy": "O 100%"}, {"frequency_cm-1": 357, "symmetry": "Au", "relative_intensity": null, "raman_active": false, "kinetic_energy": "Al 79%, O 21%"}, {"frequency_cm-1": 365, "symmetry": "Tu", "relative_intensity": 18, "raman_active": false, "kinetic_energy": "O 65%, Al 18%, Mn 17%"}, {"frequency_cm-1": 397, "symmetry": "Tu", "relative_intensity": 27, "raman_active": false, "kinetic_energy": "Al 52%, O 36%"}, {"frequency_cm-1": 492, "symmetry": "Tg", "relative_intensity": null, "raman_active": true, "kinetic_energy": "O 100%", "motion": "stretches Al–O"}, {"frequency_cm-1": 492, "symmetry": "Tu", "relative_intensity": 55, "raman_active": false, "kinetic_energy": "Al 66%, O 22%", "motion": "stretches Al–O"}, {"frequency_cm-1": 505, "symmetry": "Tu", "relative_intensity": 74, "raman_active": false, "kinetic_energy": "Al 54%, O 32%", "motion": "stretches Al–O"}, {"frequency_cm-1": 511, "symmetry": "Tg", "relative_intensity": null, "raman_active": true, "kinetic_energy": "O 100%", "motion": "stretches Mn–O"}, {"frequency_cm-1": 513, "symmetry": "Ag", "relative_intensity": null, "raman_active": true, "kinetic_energy": "O 100%"}, {"frequency_cm-1": 563, "symmetry": "Tu", "relative_intensity": 100, "raman_active": false, "kinetic_energy": "O 69%, Al 23%", "motion": "stretches Al–O"}, {"frequency_cm-1": 587, "symmetry": "Ag", "relative_intensity": null, "raman_active": true, "kinetic_energy": "O 100%", "motion": "stretches Mn–O"}, {"frequency_cm-1": 608, "symmetry": "Au", "relative_intensity": null, "raman_active": false, "kinetic_energy": "O 79%, Al 21%", "motion": "stretches Al–O"}, {"frequency_cm-1": 620, "symmetry": "Eu", "relative_intensity": null, "raman_active": false, "kinetic_energy": "O 85%, Al 15%", "motion": "stretches Al–O"}, {"frequency_cm-1": 631, "symmetry": "Tu", "relative_intensity": 4, "raman_active": false, "kinetic_energy": "O 62%, Al 19%, Mn 17%", "motion": "stretches Mn–O"}, {"frequency_cm-1": 668, "symmetry": "Eg", "relative_intensity": null, "raman_active": true, "kinetic_energy": "O 100%", "motion": "stretches Mn–O"}, {"frequency_cm-1": 692, "symmetry": "Tu", "relative_intensity": 2, "raman_active": false, "kinetic_energy": "O 88%", "motion": "stretches Al–O"}, {"frequency_cm-1": 700, "symmetry": "Tg", "relative_intensity": null, "raman_active": true, "kinetic_energy": "O 100%", "motion": "stretches Al–O"}]}, "ground_state": {"method": "r²SCAN+U", "program": "dft", "energy_above_hull_meV_per_atom": 3, "magnetic_order": "antiferromagnetic"}, "notes_on_the_results": {"notes": ["The Born charges, as means over directions and each element's atoms, are 4.24 for Y, 3.26 for Mn, 3.12 for Al and −2.21 for O. A flat surface's strongest phonon polariton, at which the permittivity is −1, lies at 746 cm⁻¹."]}, "run_times": {"this_property": ["r²SCAN+U finite-difference Γ-point phonons with their ground state (40 atoms, 54 k-points, spin-polarised): 9.1 min on 16 vCPUs (AMD EPYC).", "r²SCAN+U single point with Berry-phase polarisation, 9 runs (40 atoms, 4×4×4 k-mesh, spin-polarised): 65 s to 4.4 min each on 16 vCPUs (AMD EPYC), summing to 24 min.", "HSE06 single point (40 atoms, 3×3×3 k-mesh, spin-polarised): 2.6 min on 16 vCPUs (AMD EPYC).", "HSE06 DFPT permittivity and Born charges with their ground state (40 atoms, 3×3×3 k-mesh, spin-polarised): 6.3 min on 32 vCPUs (AMD EPYC).", "Together these used 13 vCPU-hours."]}}